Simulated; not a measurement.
{"formula": "NiTiO3", "space_group": "R3c", "property": "lattice thermal conductivity", "of": {"temperature_K": 600}, "method": {"name": "the phonons' Boltzmann equation with three-phonon, four-phonon and isotope scattering but none by spins, and wave-like tunnelling between branches, on forces from r²SCAN+U", "program": "The DFT code, phono3py 4.13 and FourPhonon 1.3, with our own scripts for the force constants", "known_error": "In our test of r²SCAN near 300 K on 44 crystals that are bonded in three dimensions, it lay typically 13% above single crystals' measured values and 50% above polycrystals', and one in ten was off by a factor of 2. None of those was a metal or a magnet, or held hydrogen."}, "notes": ["The crystal is taken as perfectly ordered, and any mixing of its elements on one kind of site, as in a solid solution, would usually lower the conductivity, and greatly if their masses differ widely.", "The conductivity is a mean over directions, for the perfect lattice as it is at 0 K, whether or not that survives to this temperature.", "The force constants were fitted to the forces in 142 randomly displaced supercells, with Born charges found by perturbation theory with PBEsol+U, on the crystal as relaxed in that, with a U of 6.2 eV on Ni.", "The forces are those of the antiferromagnetic state that was calculated, at 0 K. Heat that the spins carry is left out, and so is their scattering of phonons. That scattering would lower the lattice's part, above all where the spins are disordered. In our test at 300 K, MnF₂, MnO and MnTe, and NiO and Fe₂O₃ with a U, came out at 0.7 to 1.4 times their measured conductivities, but Cr₂O₃ at 3.4 times.", "The strongest bonds set the cubic forces' share, which says little of a loosely held atom.", "The carriers' medians are weighted by the heat that each mode carries, and that of the free path needn't be the product of the other two. These medians follow whichever modes still carry the heat, so more scattering can raise them.", "Branches are counted from the lowest at each wavevector.", "The phonons' mesh has 1,089 wavevectors, and a listed mode's share of the heat is that of all its equivalent wavevectors together. The modes nearest Γ also stand for the longer waves that the mesh misses, so their shares, and those of the lowest frequencies, depend on the mesh.", "Tunnelling between branches is in the conductivity, and is left out of the shares of the heat and of the medians.", "The grains' walls are taken to scatter every phonon.", "The heat capacity and the diffusivity too are the vibrations' alone.", "Wavevectors q are in the reciprocal axes of the conventional cell.", "The remaining notes are on the crystal's structure and ground state.", "In our tests on oxides of divalent Mn or Ni, the gap in r²SCAN with a U was mostly too narrow, by up to 1.8 eV.", "r²SCAN+U can choose the wrong magnetic order, or give one to a crystal that really has none."], "caution": "The crystal's structure or ground state is in some doubt; see the notes after the results.", "values": {"conductivity_W_per_m_K": 6.3, "conductivity_by_axis_W_per_m_K": {"a": 6.3, "b": 6.3, "c": 6.3}, "isotopically_pure_conductivity_W_per_m_K": 6.3, "conductivity_in_100_nm_grains_W_per_m_K": 4.8, "frequency_below_which_heat_is_carried_in_100_nm_grains_cm-1": {"50%": 117, "90%": 266}, "percent_of_heat_by_the_lowest_three_branches_in_100_nm_grains": 73, "lattice_thermal_diffusivity_mm2_per_s": 1.7, "isochoric_heat_capacity_MJ_per_m3_K": 3.79, "heat_carriers": {"median_free_path_nm": 17, "median_speed_km_per_s": 3.9, "median_lifetime_ps": 3.7, "percent_of_heat_capacity_that_carries_half_the_heat": 0.8}, "frequency_below_which_heat_is_carried_cm-1": {"50%": 95, "90%": 248}, "percent_of_heat_by_frequency_cm-1": {"0 to 50": 18, "50 to 100": 35, "100 to 150": 23, "150 to 200": 9, "200 to 250": 6, "250 to 300": 4, "300 to 350": 2, "over 350": 3}, "percent_of_heat_by_branch": {"1": 26, "2": 28, "3": 26, "4": 2, "5": 1, "6": 2, "7 to 30": 15}, "modes_that_carry_the_most_heat": [{"branch": 3, "at": "q = (1/11, 0, 0)", "equivalent_wavevectors": 6, "frequency_cm-1": 56, "speed_km_per_s": 8.0, "lifetime_ps": 17, "percent_of_heat": 7.0}, {"branch": 1, "at": "q = (1/11, 0, 0)", "equivalent_wavevectors": 6, "frequency_cm-1": 29, "speed_km_per_s": 4.2, "lifetime_ps": 39, "percent_of_heat": 4.6}, {"branch": 2, "at": "q = (1/11, 0, 1/3)", "equivalent_wavevectors": 6, "frequency_cm-1": 44, "speed_km_per_s": 4.1, "lifetime_ps": 39, "percent_of_heat": 4.4}, {"branch": 3, "at": "q = (0, 0, 1/3)", "equivalent_wavevectors": 2, "frequency_cm-1": 61, "speed_km_per_s": 7.4, "lifetime_ps": 21, "percent_of_heat": 3.4}, {"branch": 1, "at": "q = (0, 1/11, 1/3)", "equivalent_wavevectors": 6, "frequency_cm-1": 44, "speed_km_per_s": 4.1, "lifetime_ps": 29, "percent_of_heat": 3.2}, {"branch": 2, "at": "q = (1/11, 0, 0)", "equivalent_wavevectors": 6, "frequency_cm-1": 31, "speed_km_per_s": 4.4, "lifetime_ps": 17, "percent_of_heat": 2.2}, {"branch": 3, "at": "q = (1/11, 0, 1/3)", "equivalent_wavevectors": 6, "frequency_cm-1": 83, "speed_km_per_s": 7.6, "lifetime_ps": 5.4, "percent_of_heat": 2.1}, {"branch": 2, "at": "q = (0, 1/11, 1/3)", "equivalent_wavevectors": 6, "frequency_cm-1": 45, "speed_km_per_s": 4.2, "lifetime_ps": 15, "percent_of_heat": 1.7}], "heat_capacity_weighted_anharmonic_linewidth_percent_of_frequency": 3.6, "cubic_forces_at_classical_thermal_displacements_percent_of_harmonic": 22, "four_phonon_percent_of_heat_carrying_phonons_scattering": 8, "tunnelling_percent_of_conductivity": 11}, "structure": {"cell": {"a": 5.035, "c": 13.815}, "sites": [["Ni", "6a", 0, 0, 0], ["Ti", "6a", 0, 0, 0.2076], ["O", "18b", 0.0374, 0.3465, 0.2683]], "relaxed_in": "r²SCAN+U (U = 2.4 eV on Ni and 1.4 eV on Ti)", "starting_structure": "a calculated one from the Alexandria database"}, "ground_state": {"method": "r²SCAN+U", "program": "dft", "energy_above_hull_meV_per_atom": 10, "magnetic_order": "antiferromagnetic"}, "notes_on_the_results": {"notes": ["The conductivity would be 8% higher without four-phonon scattering, and unchanged in the relaxation-time approximation.", "Our own correction for the longest sound waves, which phono3py's mesh samples poorly, gives 12% of the conductivity.", "Tunnelling isn't calculated again for the mean values without four-phonon scattering, with one isotope of each element and in grains, but is held at 0.71 W/(m K).", "By the fitted force constants, the lowest optical mode at Γ is 197 cm⁻¹, moving the atoms mostly along c, with 82% of its kinetic energy on Ni and 16% on Ti; and the lowest mode of the waves that double the cell, at q = (0, 1/2, 1), is 138 cm⁻¹, with 49% of its kinetic energy on Ni, 31% on Ti and 21% on O.", "A separate calculation of its harmonic spectrum, by frozen waves, found no imaginary mode at its own wavevectors.", "The remaining notes are on the crystal's structure and ground state.", "The crystal lies 10 meV per atom above another structure of this formula, a measured one (COD 9007389) in space group R-3."]}, "run_times": {"this_property": ["Drawing of randomly displaced supercells: 2 s on 4 vCPUs (AMD EPYC).", "r²SCAN+U single point, 114 runs (spin-polarised): from 12 s (30 atoms, 18 k-points) to 43 s (50 atoms, 12 k-points) on 16 vCPUs (AMD EPYC), summing to 38 min.", "r²SCAN+U single point, 32 runs (spin-polarised): from 24 s (30 atoms, 9 k-points) to 44 s (40 atoms, 2×2×2 k-mesh) on 4 vCPUs (AMD EPYC), summing to 17 min.", "PBEsol+U single point, 2 runs (10 atoms, spin-polarised): 10 s (108 k-points) and 19 s (432 k-points) on 4 vCPUs (AMD EPYC).", "PBEsol+U relaxation (10 atoms, 108 k-points, spin-polarised, 5 steps): 14 s on 4 vCPUs (AMD EPYC).", "PBEsol+U single point with band energies (10 atoms, 432 k-points, bands at 91 k-points, spin-polarised): 11 s on 16 vCPUs (AMD EPYC).", "PBEsol+U single point with band energies, 2 runs (10 atoms, 432 k-points, spin-polarised): 25 s (bands at 60 k-points) and 26 s (bands at 77 k-points) on 4 vCPUs (AMD EPYC).", "PBEsol+U DFPT permittivity and Born charges with their ground state (10 atoms, 162 k-points, spin-polarised): 2.1 min on 16 vCPUs (AMD EPYC).", "phono3py and FourPhonon, phonon Boltzmann transport with three-phonon scattering and randomly sampled four-phonon processes, after a fit of force constants to given forces (10 atoms, 1,089 three-phonon q-points): 3.8 min on 16 vCPUs (AMD EPYC).", "Together these used 13 vCPU-hours."]}}